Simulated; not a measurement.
{"material": "amorphous Nb₃₁Hf₃₀La₂₆Y₁₃ oxide", "family": "amorphous high-κ oxides", "design": {"base": "La", "second": "Nb", "second_percent": 31, "third": "Y", "third_percent": 13, "fourth": "Hf", "fourth_percent": 30, "nitrogen": 0}, "nominal_atomic_percent": {"Hf": 10.14, "La": 8.78, "Nb": 10.47, "O": 66.22, "Y": 4.39}, "method": "One cell of this glass, which learned potentials quenched from the melt and DFT then relaxed. One cell's values scatter about the glass's. Springs kept the hot anions from pairing. So fast a quench leaves more disorder than a real glass has, and the composition may really crystallise or unmix. VASP then calculated the cells in r²SCAN+rVV10 at one k-point, without spin. A cell counts as relaxed if no force is over 0.15 eV/Å. A learned potential proposes how the ions follow a strain or a field, and directions in which it slides are pinned. That can leave one cell's modulus a fifth too high. The moduli are Voigt's averages, an upper bound. Neighbours are counted within 1.32 times the cation's usual distance to its three nearest anions, and their means are over the cations. The mean bond length averages each kind of bond's median. The formation energy is from the elements' crystals and molecules, whose runs had their own cutoff and k-meshes, with no correction. The electrons' responses are plain r²SCAN's. The spectrum is of independent electrons on a finer mesh, with the empty bands raised by HSE06's shift. Tauc's line is fitted where α is 30,000 to 200,000 per cm, and no gap is given where it ends well below the cells' lowest transitions. The index is at 633 nm, from ε∞ in a finite field, with that spectrum's dispersion.", "check_against_measurements": {"summary": "Against measurements on dense films and bulk glasses of oxides and oxynitrides, this method's mean error, and its root-mean-square error in a change, were: density 1% low and 5% (45 cases); Young's modulus 18% low and 21% (29 cases); index 1% high and 3% (34 cases); dielectric constant κ 3% low and 37% (76 cases); Tauc gap 13% low and 23% (31 cases, and 1 with no value). Over amorphous materials of all sorts, they were 1% high and 2% for 50 bond lengths, and 1% high and 13% for 53 coordination numbers. No formation energy or thermal conductivity was compared.", "properties": {"density": {"bar": "met", "least_change_taken_as_resolved": "12%"}, "Young's modulus": {"bar": "missed, with an error in a change of 21% (23% among films), against a bar of 11% and 64% for predicting no change", "least_change_taken_as_resolved": "26%"}, "refractive index": {"bar": "missed, with an error in a change of 4.1% among films, against a bar of 3.5% and 19% for predicting no change", "least_change_taken_as_resolved": "7%"}, "dielectric constant κ": {"bar": "missed, with an error in a change of 37% (45% among films), against a bar of 15% and 90% for predicting no change", "least_change_taken_as_resolved": "57%"}, "Tauc gap": {"bar": "missed, with an error in a change of 23%, against a bar of 9% and 39% for predicting no change", "least_change_taken_as_resolved": "26%"}, "mean bond length": {"bar": "missed, with an error in a change of 2.7% among films, against a bar of 2% and 22% for predicting no change", "least_change_taken_as_resolved": "4%"}, "mean coordination number": {"bar": "missed, with an error in a change of 13% (15% among films), against a bar of 10% and 69% for predicting no change", "least_change_taken_as_resolved": "17%"}}}, "atoms_in_the_cell": {"Hf": 11, "La": 9, "Nb": 10, "O": 68, "Y": 5}, "density_g_per_cm3": 6.497, "youngs_modulus_gpa": 89.474, "mean_coordination": 6.371, "mean_bond_length_angstrom": 2.21, "formation_energy_ev_per_atom": -3.508, "static_dielectric_constant": 20.81, "refractive_index": 2.076, "tauc_gap_ev": 4.732, "bulk_modulus_gpa": 68.825, "shear_modulus_gpa": 34.86, "electronic_dielectric_constant": 4.158, "hse06_gap_between_levels_at_gamma_ev": 4.614, "failures": [], "structure_from_the_learned_potential": {"cubic_cell_side_angstrom": 11.334, "positions_angstrom": {"Hf": [[6.306, 0.721, 10.164], [6.401, 10.994, 2.55], [6.337, 6.257, 0.789], [3.367, 5.339, 0.32], [6.618, 6.887, 4.483], [1.955, 2.855, 5.116], [9.543, 7.252, 6.156], [11.276, 8.195, 9.221], [6.219, 9.105, 6.494], [4.157, 5.245, 6.11], [9.173, 1.56, 9.386]], "La": [[0.35, 2.406, 1.858], [7.335, 1.467, 6.117], [4.305, 9.548, 11.295], [9.433, 5.337, 9.875], [0.16, 0.202, 6.445], [1.233, 3.435, 8.481], [4.898, 3.554, 2.987], [1.291, 6.045, 3.938], [8.893, 9.026, 0.725]], "Nb": [[9.669, 0.025, 3.792], [3.874, 0.403, 4.592], [3.263, 8.817, 6.018], [7.404, 4.992, 6.974], [8.088, 2.638, 1.513], [3.236, 2.238, 10.863], [8.583, 9.823, 8.391], [8.983, 5.397, 2.111], [0.887, 0.171, 10.519], [1.455, 7.683, 0.952]], "O": [[3.109, 4.412, 4.339], [0.131, 6.272, 9.085], [4.662, 5.795, 1.826], [2.727, 3.884, 6.699], [9.744, 4.073, 0.863], [2.952, 7.259, 11.035], [4.606, 10.596, 6.184], [7.42, 10.637, 6.981], [1.124, 9.699, 9.914], [4.172, 5.602, 8.095], [5.517, 5.223, 4.497], [3.022, 0.327, 10.674], [7.997, 10.768, 9.912], [7.214, 8.492, 8.222], [1.256, 2.28, 10.788], [5.326, 1.546, 4.776], [5.802, 3.851, 6.802], [9.612, 0.193, 7.938], [5.996, 7.898, 11.003], [8.499, 3.484, 6.719], [4.526, 8.495, 7.547], [2.571, 1.019, 6.047], [10.233, 8.795, 7.471], [7.875, 8.281, 5.448], [0.974, 8.031, 2.763], [10.177, 3.212, 9.182], [2.035, 9.56, 7.184], [8.942, 6.222, 7.688], [6.641, 1.788, 2.309], [7.146, 9.274, 2.09], [7.366, 6.506, 2.666], [8.277, 5.73, 5.28], [0.331, 2.719, 6.378], [9.408, 8.592, 9.775], [4.516, 10.789, 3.049], [10.357, 10.09, 4.954], [8.463, 6.482, 0.424], [3.255, 3.31, 1.172], [5.238, 8.359, 4.847], [10.396, 0.464, 10.601], [9.494, 1.499, 5.152], [5.212, 5.41, 10.642], [7.743, 11.247, 4.05], [2.593, 9.934, 4.579], [7.217, 1.779, 8.631], [2.928, 1.747, 3.598], [1.144, 0.787, 8.619], [3.522, 2.141, 8.814], [0.29, 0.774, 3.793], [6.132, 6.543, 6.607], [8.684, 3.863, 3.244], [1.709, 5.815, 1.467], [5.942, 11.129, 0.571], [2.971, 4.116, 10.102], [5.082, 10.807, 9.277], [0.539, 3.707, 3.85], [9.481, 1.534, 2.205], [10.343, 6.228, 2.871], [8.033, 1.903, 11.105], [7.045, 4.281, 1.231], [11.188, 7.842, 0.037], [7.067, 5.095, 8.871], [10.966, 6.021, 5.587], [1.038, 0.309, 1.106], [10.175, 10.207, 2.281], [2.383, 9.34, 1.181], [5.194, 2.331, 10.776], [2.933, 6.972, 5.673]], "Y": [[10.016, 3.798, 5.135], [5.1, 3.805, 8.968], [5.571, 7.016, 8.919], [3.301, 0.089, 8.092], [1.115, 10.253, 2.834]]}}, "structure_relaxed_by_dft": {"cubic_cell_side_angstrom": 11.32, "positions_angstrom": {"Hf": [[6.323, 0.691, 10.157], [6.373, 10.964, 2.592], [6.327, 6.242, 0.793], [3.368, 5.34, 0.321], [6.594, 6.928, 4.453], [1.96, 2.847, 5.125], [9.547, 7.281, 6.096], [11.305, 8.176, 9.178], [6.204, 9.12, 6.501], [4.173, 5.223, 6.104], [9.164, 1.575, 9.371]], "La": [[0.37, 2.41, 1.851], [7.323, 1.486, 6.118], [4.314, 9.547, 0.044], [9.43, 5.37, 9.857], [0.174, 0.17, 6.429], [1.214, 3.48, 8.474], [4.908, 3.543, 2.976], [1.304, 6.03, 3.936], [8.792, 9.028, 0.687]], "Nb": [[9.648, 0.023, 3.777], [3.847, 0.388, 4.583], [3.253, 8.79, 6.015], [7.41, 5.043, 6.937], [8.084, 2.627, 1.507], [3.246, 2.251, 10.813], [8.606, 9.807, 8.363], [8.957, 5.377, 2.123], [0.882, 0.18, 10.519], [1.436, 7.661, 0.947]], "O": [[3.135, 4.393, 4.344], [0.153, 6.24, 9.051], [4.651, 5.812, 1.832], [2.723, 3.876, 6.701], [9.712, 4.049, 0.857], [2.946, 7.258, 11.019], [4.585, 10.594, 6.187], [7.422, 10.638, 6.976], [1.122, 9.69, 9.919], [4.186, 5.581, 8.089], [5.535, 5.236, 4.486], [3.011, 0.329, 10.66], [8.024, 10.744, 9.9], [7.194, 8.499, 8.215], [1.254, 2.278, 10.791], [5.328, 1.517, 4.737], [5.802, 3.86, 6.777], [9.605, 0.209, 7.921], [5.989, 7.902, 11.005], [8.481, 3.515, 6.692], [4.495, 8.49, 7.536], [2.568, 1.018, 6.049], [10.25, 8.807, 7.435], [7.84, 8.296, 5.442], [0.943, 8.001, 2.766], [10.153, 3.242, 9.171], [1.999, 9.534, 7.178], [8.939, 6.259, 7.638], [6.644, 1.768, 2.312], [7.071, 9.2, 2.16], [7.361, 6.485, 2.663], [8.268, 5.774, 5.246], [0.326, 2.71, 6.367], [9.416, 8.552, 9.727], [4.466, 10.769, 3.003], [10.368, 10.043, 4.909], [8.441, 6.477, 0.42], [3.286, 3.314, 1.154], [5.187, 8.379, 4.852], [10.379, 0.495, 10.598], [9.472, 1.502, 5.134], [5.217, 5.391, 10.632], [7.731, 11.208, 4.075], [2.572, 9.942, 4.585], [7.194, 1.781, 8.617], [2.913, 1.739, 3.588], [1.143, 0.784, 8.621], [3.545, 2.135, 8.799], [0.282, 0.77, 3.8], [6.105, 6.558, 6.578], [8.656, 3.838, 3.255], [1.696, 5.786, 1.461], [6.047, 11.084, 0.593], [2.972, 4.122, 10.076], [5.065, 10.762, 9.314], [0.555, 3.703, 3.845], [9.473, 1.522, 2.209], [10.331, 6.172, 2.899], [8.028, 1.886, 11.087], [7.019, 4.266, 1.246], [11.167, 7.804, 0.007], [7.083, 5.131, 8.847], [10.972, 6.019, 5.58], [1.039, 0.301, 1.122], [10.095, 10.197, 2.246], [2.366, 9.312, 1.21], [5.204, 2.29, 10.776], [2.923, 6.949, 5.672]], "Y": [[10.014, 3.784, 5.122], [5.148, 3.792, 8.959], [5.549, 7.022, 8.918], [3.286, 0.067, 8.118], [1.093, 10.218, 2.844]]}}, "run_times": ["melt and quench on the learned potential PET-MAD-S 1.6 (with VASP's single points, to correct its pressure), 6 runs (100 to 103 atoms): 6,245 to 8,738 s each on 4 vCPUs (AMD EPYC, Intel Xeon).", "r²SCAN+rVV10 relaxation in VASP, 6 runs (100 to 103 atoms): 887 to 2,274 s each on 16 vCPUs (AMD EPYC, Intel Xeon).", "r²SCAN response to a field in VASP, 4 runs (100 to 103 atoms): 2,128 to 4,144 s each on 16 vCPUs (AMD EPYC, Intel Xeon).", "r²SCAN+rVV10 force constants in VASP, 4 runs (100 to 103 atoms): 639 to 1,722 s each on 16 vCPUs (AMD EPYC).", "r²SCAN+rVV10 elastic constants in VASP, 6 runs (100 to 103 atoms): 1,444 to 3,442 s each on 16 vCPUs (AMD EPYC, Intel Xeon).", "HSE06 levels in VASP, 4 runs (100 to 103 atoms): 380 to 704 s each on 16 vCPUs (AMD EPYC).", "r²SCAN optical spectrum in VASP, 4 runs (100 to 103 atoms): 746 to 1,537 s each on 16 vCPUs (AMD EPYC, Intel Xeon)."]}